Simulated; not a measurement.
{"formula": "Ta3NbMo4", "space_group": "P4/mmm", "property": "relaxed structure and formation energy", "method": {"name": "r²SCAN", "program": "dft", "known_error": "On alloys and other crystals with few anions or none in our tests, it missed measured formation enthalpies by 0.05 eV per atom and volumes by 1.5% on average. Its competing phases and elements may have used any of our builds. Put on one zero, their energies agreed within 0.13 meV per atom in nine of ten, but about one magnetic run in fifty ended in another state."}, "notes": ["A learned potential took the relaxation's first steps, and DFT finished it. No distortion of lower symmetry was looked for, except any that an order of spins or orbitals brings, so the crystal may be unstable against one.", "The values with spin–orbit coupling rest on a further run, with no atom moved. All the others leave it out.", "The hull is built from a list of measured and predicted phases of these elements, in the same method. Most of those were relaxed by a learned potential and then loosely by DFT, which in a few left the potential's cell as it was.", "In our tests the cohesive energies of 22 transition metals missed by 0.4 eV per atom on average, and a compound carries its elements' errors in proportion.", "The states at the Fermi level are averaged over about 0.1 eV.", "A label such as Ta1 counts that element's sites, in the structure's order.", "The formation energy is relative to bcc Ta, bcc Nb and bcc Mo.", "Our list of phases has no other structure of this formula, so none was compared."], "values": {"formation_energy_eV_per_atom": -0.179, "energy_above_hull_meV_per_atom": 3, "cohesive_energy_eV_per_atom": 6.78, "band_gap_eV": 0.0, "states_at_fermi_level_per_eV_per_atom": 0.57, "unenhanced_sommerfeld_coefficient_mJ_per_K2_per_mol_of_atoms": 1.34, "density_g_per_cm3": 12.72, "volume_Å3_per_atom": 16.63, "magnetic_order": "none", "formation_energy_with_spin_orbit_eV_per_atom": -0.184, "band_gap_with_spin_orbit_eV": 0.0, "states_at_fermi_level_with_spin_orbit_per_eV_per_atom": 0.55, "dimensions_of_bonding": 3, "is_polar": false, "nearest_neighbours_Å": {"Nb–Mo": 2.78, "Ta–Mo": 2.78}, "neighbours": {"Ta1": "8 Mo at 2.79 Å and 6 Ta at 3.22 Å", "Ta2": "8 Mo at 2.78 Å, 4 Nb at 3.22 Å and 2 Ta at 3.22 Å", "Ta3": "8 Mo at 2.79 Å, 4 Ta at 3.22 Å and 2 Nb at 3.22 Å", "Nb": "8 Mo at 2.78 Å and 6 Ta at 3.22 Å", "Mo": "6 Ta (2 at 2.78 and 4 at 2.79 Å), 2 Nb at 2.78 Å and 6 Mo (1 at 3.21 and 5 at 3.22 Å)"}, "lowest_mixture_of_other_formulas": [{"formula": "TaMo", "space_group": "Pm-3m", "share_of_atoms": 0.417, "formation_energy_eV_per_atom": -0.199, "structure_is_from": "OQMD"}, {"formula": "Ta2Nb3Mo4", "space_group": "P-3m1", "share_of_atoms": 0.375, "formation_energy_eV_per_atom": -0.156, "structure_is_by_analogy": true}, {"formula": "Ta2Mo3", "space_group": "I4/mmm", "share_of_atoms": 0.208, "formation_energy_eV_per_atom": -0.199, "structure_is_from": "Alexandria"}], "energy_above_that_mixture_meV_per_atom": 3}, "structure": {"cell": {"a": 4.548, "c": 6.433}, "sites": [["Ta", "1a", 0, 0, 0], ["Ta", "1b", 0, 0, 0.5], ["Ta", "1c", 0.5, 0.5, 0], ["Nb", "1d", 0.5, 0.5, 0.5], ["Mo", "4i", 0, 0.5, 0.2502]], "relaxed_in": "r²SCAN", "before_relaxation": {"source": "a calculated one from the Alexandria database", "space_group": "P4/mmm", "cell": {"a": 4.573, "c": 6.444}, "sites": [["Ta", "1a", 0, 0, 0], ["Ta", "1b", 0, 0, 0.5], ["Ta", "1c", 0.5, 0.5, 0], ["Nb", "1d", 0.5, 0.5, 0.5], ["Mo", "4i", 0, 0.5, 0.2499]]}}, "notes_on_the_results": {"notes": ["The relaxed crystal is itself among the listed phases, one from Alexandria.", "No lower state came from starting with parallel spins."]}, "run_times": {"relaxation_and_ground_state": ["The learned potential PET-MAD, first guess at the structure, which DFT may not use (8 atoms): 11 s on 4 vCPUs (Intel Xeon).", "r²SCAN single point, 5 runs (8 atoms): from 4 s (256 k-points, light settings) to 10 s (64 k-points, spin-polarised) on 4 vCPUs (AMD EPYC), summing to 34 s.", "r²SCAN relaxation (8 atoms, 256 k-points, 6 steps): 8 s on 4 vCPUs (AMD EPYC).", "r²SCAN single point with band energies (8 atoms, 360 k-points, bands at 157 k-points): 9 s on 4 vCPUs (AMD EPYC).", "r²SCAN single point with density of states (8 atoms, 245 k-points, 1,960-point k-mesh for the density of states): 9 s on 4 vCPUs (AMD EPYC).", "r²SCAN+SOC single point with density of states (8 atoms, 245 k-points, 1,960-point k-mesh for the density of states): 20 s on 16 vCPUs (AMD EPYC).", "Together these used 10 vCPU-minutes."]}}